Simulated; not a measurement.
{"formula": "MnAlTeO6", "space_group": "C2/c", "property": "electric field gradients and quadrupole couplings", "method": {"name": "r²SCAN+U (U = 1.7 eV on Mn)", "program": "dft", "known_error": "In our tests on 74 crystals, none a known magnet or with a U, 83 quadrupole couplings lay typically 10% from the measured ones, but small ones can be far off, and in four salts with nearly degenerate d orbitals Fe's Mössbauer splittings were mostly 1.6 to 3 times too large."}, "notes": ["The gradients are for atoms at rest. Vzz is the tensor's principal value of largest size. A coupling is the size of eQVzz/h, for the isotope's tabulated quadrupole moment Q (Stone, IAEA, INDC(NDS)-0833, 2021). A site's number counts its element's sites in the structure's order.", "Spin–orbit coupling is left out, which can move the gradients at and beside Te. In our tests it moved some heavy elements' by next to nothing, and Bi's in Bi₂Se₃ by over half.", "The gradients are those of the magnetic state, whose order, uneven filling of the orbitals or slight distortion can give a site a gradient or an asymmetry that the structure's symmetry forbids. Where it makes a site's atoms differ, the largest is given. An NQR line leaves out the hyperfine field of that order, which would split it.", "The remaining notes are on the crystal's structure and ground state.", "In our tests on oxides, the gap in r²SCAN with a U missed measured ones by 0.5 eV on average, and was about as often too wide as too narrow.", "r²SCAN+U can choose the wrong magnetic order, or give one to a crystal that really has none.", "With a U, an order of the d orbitals can distort a crystal far more than it really does."], "caution": "Some of these results are doubtful; see the notes after them.", "values": {"sites": {"Mn": {"Vzz_1e21_V_per_m2": -4.93, "asymmetry": 0.58, "isotope": "55Mn", "quadrupole_coupling_size_MHz": 39.3, "highest_NQR_line_MHz": 11.1}, "Al": {"Vzz_1e21_V_per_m2": -2.02, "asymmetry": 0.37, "Vzz_axis": "towards a neighbouring O", "isotope": "27Al", "quadrupole_coupling_size_MHz": 7.15, "highest_NQR_line_MHz": 2.09}, "Te": {"Vzz_1e21_V_per_m2": 9.32, "asymmetry": 0.16}, "O1": {"Vzz_1e21_V_per_m2": -11.2, "asymmetry": 0.9, "isotope": "17O", "quadrupole_coupling_size_MHz": 6.96, "highest_NQR_line_MHz": 1.87}, "O2": {"Vzz_1e21_V_per_m2": -11.1, "asymmetry": 0.96, "isotope": "17O", "quadrupole_coupling_size_MHz": 6.87, "highest_NQR_line_MHz": 1.83}, "O3": {"Vzz_1e21_V_per_m2": 11.7, "asymmetry": 0.8, "isotope": "17O", "quadrupole_coupling_size_MHz": 7.25, "highest_NQR_line_MHz": 1.98}}}, "structure": {"cell": {"a": 4.894, "b": 8.628, "c": 8.784, "beta": 91}, "sites": [["Mn", "4a", 0, 0, 0], ["Al", "4e", 0, 0.3187, 0.25], ["Te", "4e", 0, 0.6523, 0.25], ["O", "8f", 0.1567, 0.4852, 0.3679], ["O", "8f", 0.1704, 0.1581, 0.3714], ["O", "8f", 0.1854, 0.1921, 0.8629]], "relaxed_in": "r²SCAN+U (U = 1.7 eV on Mn)", "starting_structure": "a calculated one from the Alexandria database"}, "ground_state": {"method": "r²SCAN+U", "program": "dft", "energy_above_hull_meV_per_atom": 81, "magnetic_order": "ferromagnetic"}, "notes_on_the_results": {"notes": ["By Löwdin's projections, Al's p orbital along the axis of Vzz holds 0.45 electrons, and the two across it 0.43 each on average. These counts move charge from anions to cations, so they compare only between sites with like neighbours, and to about 0.03 electron. In our tests an imbalance of under 0.2 electron followed the gradient poorly.", "Where the asymmetry is near 1, Vzz's sign and axis say little.", "The remaining notes are on the crystal's structure and ground state.", "The crystal's relaxation began in space group P-31c with 18 atoms in the primitive cell, and didn't keep that symmetry.", "The electrons with a U may settle in several states, and this is the lowest that a search found in this cell."]}, "run_times": {"this_property": ["r²SCAN+U single point with electric field gradients (36 atoms, 108 k-points, spin-polarised): 84 s on 16 vCPUs (AMD EPYC).", "r²SCAN+U single point (36 atoms, 108 k-points, spin-polarised): 89 s on 16 vCPUs (AMD EPYC).", "Together these used 46 vCPU-minutes."]}}